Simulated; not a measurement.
{"formula": "Sc4Ru2In5", "space_group": "P2/m", "property": "plasma frequency and Fermi velocity", "method": {"name": "r²SCAN", "program": "The DFT code and BoltzTraP2 26.3.1", "known_error": "In our tests on 28 metals, its plasma frequencies missed the measured ones by 13% in the median and were mostly too high, most of all in the magnets Fe and FeSn, at 1.7 and 2.6 times the measured."}, "notes": ["BoltzTraP2 interpolated the bands from 5090 irreducible k-points. The sums over the Fermi surface are at 300 K, without spin–orbit coupling. The plasma frequency is Drude's, unscreened. All electrons are taken to have one mean free path λ, which isn't calculated. Correlations that make electrons heavier are left out."], "structure": {"cell": {"a": 7.574, "b": 3.277, "c": 9.409, "beta": 95.28}, "sites": [["Sc", "2m", 0.2991, 0, 0.5576], ["Sc", "2m", 0.3229, 0, 0.1476], ["Ru", "2n", 0.4168, 0.5, 0.3537], ["In", "1b", 0, 0.5, 0], ["In", "2n", 0.0446, 0.5, 0.333], ["In", "2n", 0.3285, 0.5, 0.8476]], "relaxed_in": "r²SCAN", "starting_structure": "a calculated one from the Open Quantum Materials Database"}, "values": {"plasma_frequency_eV": 3.94, "rms_fermi_velocity_1e5_m_per_s": 4.53, "resistivity_times_mean_free_path_1e-16_ohm_m2": 15.6, "lowest_plasma_frequency_eV": 3.33, "highest_plasma_frequency_eV": 4.73, "resistivity_times_mean_free_path_along_best_axis_1e-16_ohm_m2": 11.7, "resistivity_times_mean_free_path_along_worst_axis_1e-16_ohm_m2": 20.3}, "ground_state": {"method": "r²SCAN", "program": "dft", "energy_above_hull_meV_per_atom": 32, "magnetic_order": "none"}, "notes_on_the_results": {"notes": ["The plasma frequency is 4.73 eV along b, 3.62 at 5° from c and 3.33 at 5° from the normal to the bc plane, with a root mean square of 3.94. On their own k-mesh, these sums have 0.61 states per eV and atom at the Fermi level.", "The resistivity times λ is 11.7 × 10⁻¹⁶ Ω m² along b, 17.4 at 16° from c and 20.3 at 16° from the normal to the bc plane, with a harmonic mean of 15.6."]}, "run_times": {"this_property": ["r²SCAN single point with band energies, 12 runs (11 atoms, 192 k-points): from 12 s (bands at 95 k-points) to 70 s (bands at 1,696 k-points) on 16 vCPUs (AMD EPYC), summing to 6.6 min.", "BoltzTraP2, band interpolation and Boltzmann transport, 4 runs (11 atoms, 7 bands): from 3 s (95 irreducible k-points) to 12 s (1,796 irreducible k-points) on 4 vCPUs (AMD EPYC), summing to 23 s.", "BoltzTraP2, band interpolation and Boltzmann transport (11 atoms, 7 bands, 5,090 irreducible k-points): 59 s on 32 vCPUs (AMD EPYC).", "Together these used 2.3 vCPU-hours."]}}